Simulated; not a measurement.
{"subject": "A step of wet etching: the Si–O bond of Si(OSiH₃)₂(NH₂)–OSiH₃, attacked in water by HF₂⁻, with 3 further water molecules", "context": "The cluster is a free molecule that stands for one site of silicon oxynitride, with no lattice to hold it. The etchant is met in buffered and dilute HF. Clusters and etchants are crossed systematically, so this needn't be a workable etch, and one step's rate isn't a film's etch rate.", "cluster_smiles": "N[Si:1](O[SiH3])(O[SiH3])[O:2][SiH3]", "etchant_smiles": "[F-:3].F", "numbered_atoms": "1 is the centre, 2 leaves it, and 3 or an atom like it attacks. Protons on N, O, S and halogens are free to move, so the names are of the starting forms.", "total_charge": -1, "method": {"search": "A learned potential (OrbMol-v2), with a correction for the solvent that we fitted to DFT, searched at random for the complexes, intermediates and saddles, with protons passing directly or by way of the other molecules. It kept only paths on which the named etchant breaks the named bond, though a water may bind the centre too, and which leave the cluster's other bonds whole. So an attack by another of the molecules, on another bond or on a capping group may be faster. Most of that search ran on a quicker network that we taught to copy the potential, which then refined the lowest. All structures are closed shells, so no path by way of radicals, or of the solid's own electrons and holes, was searched.", "structures_and_vibrations": "B3LYP-D4 in PySCF, in a C-PCM continuum of water with SMD's radii (but at least 2 Å for metals), then converged the lowest candidates, followed each saddle downhill to both its ends by relaxations in short steps, and gave the vibrations, by differences of its forces. Its basis is def2-SVP on H to F, and def2-TZVP on heavier atoms without the main groups' f functions, with diffuse functions on N, chalcogens and halogens. Every structure, vibration and energy here is from DFT or beyond. ", "energies": "Final energies are single points by PySCF, in the def2-TZVPD basis with density fitting, in SMD's continuum of water at 25 °C, with SMD18's radii for Br and I and at least 2 Å for each metal. Elements past Kr have def2's scalar-relativistic core potentials, and there is no other relativity, no spin–orbit coupling and no counterpoise correction. The second continuum is C-PCM, with 1.2 times the van der Waals radii (1.32 Å for H, and at least 2.4 Å for metals) and no surface tensions. The values in a vacuum are on the same structures. There most ions with two or more negative charges don't bind their last electrons, which only the basis holds in. CCSD(T) is a composite estimate of its basis limit in a vacuum, with ωB97M-V's solvation energy added: Hartree–Fock in quadruple zeta, MP2's correlation extrapolated from triple and quadruple zeta (both by PySCF), and Psi4's DLPNO-CCSD(T) less its local MP2 in triple zeta, with its normal cut-offs, but for a tight one on pairs and looser ones on triples. The bases are jun-cc-pV(n+d)Z for H, B to F and Al to Cl, cc-pwCVnZ for the d block, and aug-cc-pwCVnZ less its highest diffuse shell for the heavier p block, with core potentials from Cu on. The d block's outer cores and the heavier p block's d shells are correlated, and other cores are frozen. On 14 small reactions of ours, the local approximation was 0.014 eV (0.6% of their mean size) from canonical CCSD(T) on average, and at most 0.04 eV (3%), and bound every complex a little too weakly. ωB97M-V was repeated in def2-QZVPPD, as a check of the basis. Psi4 repeated ωB97M-V as a second code, with PCMSolver's IEF-PCM on the same spheres, in the median of five tilings. It began from PySCF's orbitals in a small basis, and took from PySCF SMD's surface tensions and any core potentials' integrals.", "charges_and_bond_orders": "Charges, Wiberg's bond orders (both in intrinsic atomic orbitals) and frontier levels are ωB97M-V's in SMD. Atoms are numbered by their lines in that point's own structure, and angles are in degrees.", "free_energies": "A free energy adds to each method's energy the zero-point and thermal terms of a rigid rotor and harmonic oscillator, with Grimme's free-rotor entropy for soft modes, at 1 mol/L. Each state is the lowest arrangement that was found for it, with no symmetry number or entropy of conformers, so values are for one bond. Changes of conformer and of hydrogen bonds, the moves of protons away from an intermediate's centre or within the reactants' and products' complexes, and a metal's uptake of water are all taken to be fast.", "barriers_and_rates": "The barrier is the largest rise in free energy along the path, from the separate reactants, their complex, or any intermediate that is reached before that rise's top. B3LYP-D4, with estimated thermal terms, judges which minima off the path are so reached. But where such a minimum seemed deep enough to raise the barrier, and its way in lay within about 30 kJ/mol of that top, ωB97M-V at 25 °C settles it for all methods. Every method's barrier is along the path that is lowest by ωB97M-V, which needn't be its own lowest. Rates are Eyring's, with no tunnelling or recrossing. The continuum is that of pure water at 25 °C at every temperature, which is a rough stand-in for a hot or concentrated bath, and its own entropy is counted in the energy. Bringing molecules together costs a gas's entropy here, so a barrier from the separate reactants probably grows too fast with temperature, by roughly 15 kJ/mol in 100 K, and these rates give no reliable activation energy."}, "known_errors": "These calculations missed their check against measurements, in every method. On 31 measured rates of molecules in water, ωB97M-V's barriers are 13 kJ/mol (17%) off on average, which is over a hundredfold in rate. It orders 49 of 53 clearly different pairs of molecules' rates rightly, but its differences are about as far off as the measured ones are large. Against 19 etch rates of Si, Ge and their compounds, each taken as one site's barrier, it's 27 kJ/mol (30%) off, and orders only 16 of 21 clear pairs rightly, so it doesn't predict selectivities. Its 22 activation energies are 30 kJ/mol (51%) too low on average. No molecule tested an oxidation, fluoride's attack on Si, or any bond of Si or Ge but Si–O, and nothing tested HfO₂, ZrO₂, a low-k film or any III–V compound but AlN. For Si–O bonds, ωB97M-V's barriers are 13 kJ/mol (19%) too high on average for four methylsiloxanes with H₃O⁺ and OH⁻, but 30 (30%) too low against six etch rates of silica. In our own tests, three new searches in place of the one, with an earlier and less thorough way of following them up, moved 102 barriers by 4 kJ/mol (6%) on average, 13 of them by over 10, and by at most 26. Converging and vibrating the structures again in a triple-zeta basis on every atom moved 21 smaller cases' barriers by 1.2 kJ/mol (1.4%) on average, and by at most 4. The forces leave out the grid's response. Adding it, on a finer grid, moved 34 structures' free energies by 0.3 kJ/mol on average (0.4% of a typical barrier), and by at most 3.", "separate_reactants": {"about": "The zero of every level is the cluster alone at 1 mol/L, and the etchant together with its waters at 1 mol/L, each in the continuum. The etchant's waters are arranged as in a further search, for forms with fewer hydrogen bonds, whose softer vibrations lower the free energy. ", "cluster": {"centre": "Si2", "centre's_charge": 1.9, "centre's_neighbours": [{"atoms": "Si2–O7", "group": "O(Si), which leaves", "length_ang": 1.636, "bond_order": 0.7, "charge": -1.02, "hydrogen_bonds_accepted": 0}, {"atoms": "Si2–N1", "group": "NH₂", "length_ang": 1.692, "bond_order": 0.84, "charge": -1.06, "hydrogen_bonds_accepted": 0, "angle_from_the_leaving_atom": 115}, {"atoms": "Si2–O3", "group": "O(Si)", "length_ang": 1.628, "bond_order": 0.72, "charge": -1.01, "hydrogen_bonds_accepted": 0, "angle_from_the_leaving_atom": 108}, {"atoms": "Si2–O5", "group": "O(Si)", "length_ang": 1.629, "bond_order": 0.72, "charge": -1.01, "hydrogen_bonds_accepted": 0, "angle_from_the_leaving_atom": 108}], "highest_filled_eV": -10.132, "lowest_empty_eV": 0.751}, "etchant_with_its_waters": {"molecules": "HF₂⁻ + 3 H₂O", "highest_filled_eV": -11.33, "imaginary_modes_counted_as_real_per_cm": ["52i"]}}, "mechanism": "associative: the centre takes a new group, and the bond breaks afterwards", "lowest_path_found": [{"point": "saddle 1", "what": "Between the two ends of its descents, Si2–F9 forms.", "unstable_mode_per_cm": "109i", "that_mode_mostly_changes": ["Si2–F9"], "free_energy_at_25_C_kJ_per_mol": {"ωB97M-V": 47.7, "PBE0-D3(BJ)": 54.5, "r²SCAN-D4": 39.6, "LC-ωPBE-D3(BJ)": 53.4, "ωB97M-V in C-PCM": 59.7}, "energy_without_thermal_terms_by_ωB97M-V_kJ_per_mol": -44.6, "centre": "Si2", "centre's_charge": 1.91, "centre's_neighbours": [{"atoms": "Si2–O7", "group": "O(Si), which leaves", "length_ang": 1.615, "bond_order": 0.77, "charge": -1.0, "hydrogen_bonds_accepted": 0}, {"atoms": "Si2–N1", "group": "NH₃", "length_ang": 1.806, "bond_order": 0.59, "charge": -0.81, "hydrogen_bonds_accepted": 0, "angle_from_the_leaving_atom": 112}, {"atoms": "Si2–O3", "group": "O(Si)", "length_ang": 1.636, "bond_order": 0.7, "charge": -1.02, "hydrogen_bonds_accepted": 0, "angle_from_the_leaving_atom": 105}, {"atoms": "Si2–O5", "group": "O(Si)", "length_ang": 1.623, "bond_order": 0.75, "charge": -0.99, "hydrogen_bonds_accepted": 1, "angle_from_the_leaving_atom": 119}, {"atoms": "Si2–F9", "group": "F", "length_ang": 2.352, "bond_order": 0.15, "charge": -0.67, "hydrogen_bonds_accepted": 2, "angle_from_the_leaving_atom": 80}], "other_imaginary_modes_counted_as_real_per_cm": ["22i"]}, {"point": "intermediate 1", "what": "an adduct", "molecules": "Si₄H₁₂NO₃F + F⁻ + 3 H₂O", "free_energy_at_25_C_kJ_per_mol": {"ωB97M-V": -14.5, "PBE0-D3(BJ)": -6.7, "r²SCAN-D4": -22.0, "LC-ωPBE-D3(BJ)": -8.8, "ωB97M-V in C-PCM": -5.1}, "energy_without_thermal_terms_by_ωB97M-V_kJ_per_mol": -108.2, "centre": "Si2", "centre's_charge": 1.88, "centre's_neighbours": [{"atoms": "Si2–O7", "group": "O(Si), which leaves", "length_ang": 1.669, "bond_order": 0.67, "charge": -1.01, "hydrogen_bonds_accepted": 1}, {"atoms": "Si2–N1", "group": "NH₃", "length_ang": 1.921, "bond_order": 0.46, "charge": -0.77, "hydrogen_bonds_accepted": 0, "angle_from_the_leaving_atom": 89}, {"atoms": "Si2–O3", "group": "O(Si)", "length_ang": 1.658, "bond_order": 0.69, "charge": -1.02, "hydrogen_bonds_accepted": 0, "angle_from_the_leaving_atom": 119}, {"atoms": "Si2–O5", "group": "O(Si)", "length_ang": 1.656, "bond_order": 0.69, "charge": -1.02, "hydrogen_bonds_accepted": 0, "angle_from_the_leaving_atom": 121}, {"atoms": "Si2–F10", "group": "F", "length_ang": 1.738, "bond_order": 0.47, "charge": -0.61, "hydrogen_bonds_accepted": 0, "angle_from_the_leaving_atom": 91}]}, {"point": "saddle 2", "what": "Between the two ends of its descents, Si2–F10 forms.", "unstable_mode_per_cm": "82i", "that_mode_mostly_changes": ["Si2–F10"], "free_energy_at_25_C_kJ_per_mol": {"ωB97M-V": 14.7, "PBE0-D3(BJ)": 29.9, "r²SCAN-D4": 8.9, "LC-ωPBE-D3(BJ)": 26.3, "ωB97M-V in C-PCM": 22.5}, "energy_without_thermal_terms_by_ωB97M-V_kJ_per_mol": -77.3, "centre": "Si2", "centre's_charge": 1.88, "centre's_neighbours": [{"atoms": "Si2–O7", "group": "O(Si), which leaves", "length_ang": 1.674, "bond_order": 0.67, "charge": -1.01, "hydrogen_bonds_accepted": 0}, {"atoms": "Si2–N1", "group": "NH₃", "length_ang": 1.955, "bond_order": 0.44, "charge": -0.76, "hydrogen_bonds_accepted": 0, "angle_from_the_leaving_atom": 87}, {"atoms": "Si2–O3", "group": "O(Si)", "length_ang": 1.669, "bond_order": 0.65, "charge": -1.03, "hydrogen_bonds_accepted": 0, "angle_from_the_leaving_atom": 106}, {"atoms": "Si2–O5", "group": "O(Si)", "length_ang": 1.692, "bond_order": 0.63, "charge": -1.0, "hydrogen_bonds_accepted": 1, "angle_from_the_leaving_atom": 148}, {"atoms": "Si2–F9", "group": "F", "length_ang": 1.699, "bond_order": 0.52, "charge": -0.62, "hydrogen_bonds_accepted": 0, "angle_from_the_leaving_atom": 92}, {"atoms": "Si2–F10", "group": "F", "length_ang": 2.559, "bond_order": 0.1, "charge": -0.64, "hydrogen_bonds_accepted": 2, "angle_from_the_leaving_atom": 75}]}, {"point": "intermediate 2", "what": "an adduct", "molecules": "Si₄H₁₂NO₃F₂⁻ + 3 H₂O", "free_energy_at_25_C_kJ_per_mol": {"ωB97M-V": -33.3, "PBE0-D3(BJ)": -18.1, "r²SCAN-D4": -38.7, "LC-ωPBE-D3(BJ)": -22.7, "ωB97M-V in C-PCM": -32.1}, "energy_without_thermal_terms_by_ωB97M-V_kJ_per_mol": -128.6, "centre": "Si2", "centre's_charge": 1.86, "centre's_neighbours": [{"atoms": "Si2–O7", "group": "O(Si), which leaves", "length_ang": 1.765, "bond_order": 0.52, "charge": -1.01, "hydrogen_bonds_accepted": 1}, {"atoms": "Si2–N1", "group": "NH₃", "length_ang": 1.97, "bond_order": 0.43, "charge": -0.75, "hydrogen_bonds_accepted": 0, "angle_from_the_leaving_atom": 87}, {"atoms": "Si2–O3", "group": "O(Si)", "length_ang": 1.738, "bond_order": 0.55, "charge": -1.03, "hydrogen_bonds_accepted": 0, "angle_from_the_leaving_atom": 91}, {"atoms": "Si2–O5", "group": "O(Si)", "length_ang": 1.753, "bond_order": 0.55, "charge": -0.99, "hydrogen_bonds_accepted": 1, "angle_from_the_leaving_atom": 94}, {"atoms": "Si2–F9", "group": "F", "length_ang": 1.727, "bond_order": 0.48, "charge": -0.64, "hydrogen_bonds_accepted": 0, "angle_from_the_leaving_atom": 174}, {"atoms": "Si2–F10", "group": "F", "length_ang": 1.727, "bond_order": 0.48, "charge": -0.64, "hydrogen_bonds_accepted": 0, "angle_from_the_leaving_atom": 90}]}, {"point": "saddle 3", "what": "Between the two ends of its descents, Si2–O7 breaks.", "unstable_mode_per_cm": "86i", "that_mode_mostly_changes": ["Si2–O7"], "free_energy_at_25_C_kJ_per_mol": {"ωB97M-V": 40.5, "PBE0-D3(BJ)": 48.0, "r²SCAN-D4": 27.8, "LC-ωPBE-D3(BJ)": 52.8, "ωB97M-V in C-PCM": 41.8}, "energy_without_thermal_terms_by_ωB97M-V_kJ_per_mol": -54.6, "centre": "Si2", "centre's_charge": 1.93, "centre's_neighbours": [{"atoms": "Si2–O7", "group": "O(Si), which leaves", "length_ang": 2.873, "bond_order": 0.07, "charge": -1.04, "hydrogen_bonds_accepted": 2}, {"atoms": "Si2–N1", "group": "NH₃", "length_ang": 1.919, "bond_order": 0.47, "charge": -0.77, "hydrogen_bonds_accepted": 0, "angle_from_the_leaving_atom": 80}, {"atoms": "Si2–O3", "group": "O(Si)", "length_ang": 1.673, "bond_order": 0.67, "charge": -1.02, "hydrogen_bonds_accepted": 0, "angle_from_the_leaving_atom": 76}, {"atoms": "Si2–O5", "group": "O(Si)", "length_ang": 1.666, "bond_order": 0.67, "charge": -1.02, "hydrogen_bonds_accepted": 0, "angle_from_the_leaving_atom": 74}, {"atoms": "Si2–F9", "group": "F", "length_ang": 1.704, "bond_order": 0.52, "charge": -0.61, "hydrogen_bonds_accepted": 0, "angle_from_the_leaving_atom": 92}, {"atoms": "Si2–F10", "group": "F", "length_ang": 1.645, "bond_order": 0.57, "charge": -0.61, "hydrogen_bonds_accepted": 0, "angle_from_the_leaving_atom": 173}]}, {"point": "the products' complex", "molecules": "Si₃H₁₀NO₃F + SiH₄O + F⁻ + 2 H₂O", "free_energy_at_25_C_kJ_per_mol": {"ωB97M-V": -7.1, "PBE0-D3(BJ)": -2.4, "r²SCAN-D4": -18.1, "LC-ωPBE-D3(BJ)": -0.3, "ωB97M-V in C-PCM": -1.3}, "energy_without_thermal_terms_by_ωB97M-V_kJ_per_mol": -104.7, "centre": "Si2", "centre's_charge": 1.89, "centre's_neighbours": [{"atoms": "Si2–O7", "group": "OH(Si), which leaves", "length_ang": 4.298, "bond_order": 0, "charge": -0.96, "hydrogen_bonds_accepted": 0}, {"atoms": "Si2–N1", "group": "NH₃", "length_ang": 1.964, "bond_order": 0.42, "charge": -0.76, "hydrogen_bonds_accepted": 0}, {"atoms": "Si2–O3", "group": "O(Si)", "length_ang": 1.661, "bond_order": 0.67, "charge": -1.02, "hydrogen_bonds_accepted": 0}, {"atoms": "Si2–O5", "group": "O(Si)", "length_ang": 1.662, "bond_order": 0.68, "charge": -1.02, "hydrogen_bonds_accepted": 0}, {"atoms": "Si2–F10", "group": "F", "length_ang": 1.716, "bond_order": 0.5, "charge": -0.62, "hydrogen_bonds_accepted": 0}, {"atoms": "Si2–O13", "group": "OH", "length_ang": 1.652, "bond_order": 0.74, "charge": -0.9, "hydrogen_bonds_accepted": 1}]}], "no_reactants'_complex": "By ωB97M-V at 25 °C, the lowest that was found lies above both the separate reactants and a saddle or held point that leads on from it, so it's left out, and the path starts from the separate reactants.", "another_path": {"mechanism": "associative: the centre takes a new group, and the bond breaks afterwards", "points": ["saddle 1", "intermediate 1", {"point": "saddle 4", "what": "Between the two ends of its descents, Si2–O13 forms and H30 moves from O13 to F9.", "unstable_mode_per_cm": "73i", "that_mode_mostly_changes": ["Si2–O13"], "free_energy_at_25_C_kJ_per_mol": {"ωB97M-V": 42.5, "PBE0-D3(BJ)": 51.0, "r²SCAN-D4": 37.3, "LC-ωPBE-D3(BJ)": 49.2, "ωB97M-V in C-PCM": 47.8}, "energy_without_thermal_terms_by_ωB97M-V_kJ_per_mol": -59.6, "centre": "Si2", "centre's_charge": 1.86, "centre's_neighbours": [{"atoms": "Si2–O7", "group": "O(Si), which leaves", "length_ang": 1.709, "bond_order": 0.61, "charge": -1.0, "hydrogen_bonds_accepted": 1}, {"atoms": "Si2–N1", "group": "NH₃", "length_ang": 1.904, "bond_order": 0.51, "charge": -0.77, "hydrogen_bonds_accepted": 0, "angle_from_the_leaving_atom": 87}, {"atoms": "Si2–O3", "group": "O(Si)", "length_ang": 1.68, "bond_order": 0.64, "charge": -1.01, "hydrogen_bonds_accepted": 1, "angle_from_the_leaving_atom": 104}, {"atoms": "Si2–O5", "group": "O(Si)", "length_ang": 1.706, "bond_order": 0.61, "charge": -1.0, "hydrogen_bonds_accepted": 0, "angle_from_the_leaving_atom": 91}, {"atoms": "Si2–F10", "group": "F", "length_ang": 1.68, "bond_order": 0.54, "charge": -0.61, "hydrogen_bonds_accepted": 0, "angle_from_the_leaving_atom": 153}, {"atoms": "Si2–O13", "group": "OH₂", "length_ang": 2.757, "bond_order": 0.1, "charge": -0.81, "hydrogen_bonds_accepted": 0, "angle_from_the_leaving_atom": 79}], "other_imaginary_modes_counted_as_real_per_cm": ["3i"]}, {"point": "intermediate 3", "what": "an adduct", "molecules": "Si₄H₁₃NO₄F⁻ + HF + 2 H₂O", "free_energy_at_25_C_kJ_per_mol": {"ωB97M-V": 6.8, "PBE0-D3(BJ)": 16.9, "r²SCAN-D4": -0.4, "LC-ωPBE-D3(BJ)": 12.0, "ωB97M-V in C-PCM": 7.4}, "energy_without_thermal_terms_by_ωB97M-V_kJ_per_mol": -92.8, "centre": "Si2", "centre's_charge": 1.82, "centre's_neighbours": [{"atoms": "Si2–O7", "group": "O(Si), which leaves", "length_ang": 1.756, "bond_order": 0.53, "charge": -1.01, "hydrogen_bonds_accepted": 1}, {"atoms": "Si2–N1", "group": "NH₃", "length_ang": 1.972, "bond_order": 0.43, "charge": -0.74, "hydrogen_bonds_accepted": 0, "angle_from_the_leaving_atom": 88}, {"atoms": "Si2–O3", "group": "O(Si)", "length_ang": 1.762, "bond_order": 0.55, "charge": -1.01, "hydrogen_bonds_accepted": 1, "angle_from_the_leaving_atom": 93}, {"atoms": "Si2–O5", "group": "O(Si)", "length_ang": 1.739, "bond_order": 0.55, "charge": -1.0, "hydrogen_bonds_accepted": 0, "angle_from_the_leaving_atom": 93}, {"atoms": "Si2–F10", "group": "F", "length_ang": 1.726, "bond_order": 0.48, "charge": -0.65, "hydrogen_bonds_accepted": 0, "angle_from_the_leaving_atom": 173}, {"atoms": "Si2–O13", "group": "OH", "length_ang": 1.805, "bond_order": 0.5, "charge": -0.81, "hydrogen_bonds_accepted": 1, "angle_from_the_leaving_atom": 89}]}, {"point": "saddle 5", "what": "Between the two ends of its descents, Si2–O7 breaks and H30 moves from F9 to O7.", "unstable_mode_per_cm": "78i", "that_mode_mostly_changes": ["Si2–O7"], "free_energy_at_25_C_kJ_per_mol": {"ωB97M-V": 41.0, "PBE0-D3(BJ)": 50.0, "r²SCAN-D4": 31.8, "LC-ωPBE-D3(BJ)": 50.7, "ωB97M-V in C-PCM": 40.8}, "energy_without_thermal_terms_by_ωB97M-V_kJ_per_mol": -62.8, "centre": "Si2", "centre's_charge": 1.86, "centre's_neighbours": [{"atoms": "Si2–O7", "group": "OH(Si), which leaves", "length_ang": 2.435, "bond_order": 0.16, "charge": -0.9, "hydrogen_bonds_accepted": 0}, {"atoms": "Si2–N1", "group": "NH₃", "length_ang": 1.921, "bond_order": 0.47, "charge": -0.77, "hydrogen_bonds_accepted": 0, "angle_from_the_leaving_atom": 83}, {"atoms": "Si2–O3", "group": "O(Si)", "length_ang": 1.686, "bond_order": 0.63, "charge": -1.03, "hydrogen_bonds_accepted": 0, "angle_from_the_leaving_atom": 177}, {"atoms": "Si2–O5", "group": "O(Si)", "length_ang": 1.7, "bond_order": 0.61, "charge": -1.01, "hydrogen_bonds_accepted": 0, "angle_from_the_leaving_atom": 78}, {"atoms": "Si2–F10", "group": "F", "length_ang": 1.692, "bond_order": 0.53, "charge": -0.62, "hydrogen_bonds_accepted": 0, "angle_from_the_leaving_atom": 84}, {"atoms": "Si2–O13", "group": "OH", "length_ang": 1.718, "bond_order": 0.63, "charge": -0.88, "hydrogen_bonds_accepted": 1, "angle_from_the_leaving_atom": 81}], "other_changing_bonds": [{"atoms": "O7–H30", "length_ang": 1.028, "bond_order": 0.65}, {"atoms": "F9–H30", "length_ang": 1.449, "bond_order": 0.19}]}, "the products' complex"]}, "net_reaction": {"about": "That bond's reaction with the neutral reagent, between separate molecules in the continuum with no explicit water, each at 1 mol/L but for water, which is pure. Against eight measured equilibria, ωB97M-V's net reactions are 28 kJ/mol (109%) too favourable for the four in which HF replaces a borate's OH, and 6 (47%) off on average for the rest. Against the NBS tables (Wagman et al., J. Phys. Chem. Ref. Data 11, Suppl. 2, 1982), ωB97M-V in SMD hydrates a lone HF 14 kJ/mol (43%) too weakly, and a water 4 kJ/mol (16%) too strongly, which by itself makes the side with HF too high.", "smiles": "F + N[Si](O[SiH3])(O[SiH3])O[SiH3] >> N[Si](F)(O[SiH3])O[SiH3] + O[SiH3]", "free_energy_at_25_C_kJ_per_mol": {"ωB97M-V": -33.0, "PBE0-D3(BJ)": -30.6, "r²SCAN-D4": -36.1, "LC-ωPBE-D3(BJ)": -28.5, "CCSD(T)": -32.5, "ωB97M-V in C-PCM": -30.9}, "energy_without_thermal_terms_by_ωB97M-V_kJ_per_mol": -24.6}, "other_saddles_or_held_points": {"about": "These are the structures' own B3LYP-D4 energies, with no thermal terms, above the separate reactants. None is on the paths above.", "list": [{"between": ["intermediate 1", "an adduct"], "is_a_saddle": true, "energy_kJ_per_mol": -55.9, "changing_bonds_ang": ["Si–O 2.56"]}, {"between": ["intermediate 3", "an adduct"], "is_a_saddle": true, "energy_kJ_per_mol": -50.1, "changing_bonds_ang": ["F–H 1.25", "O–H 1.12", "O–H 1.17", "O–H 1.25"]}, {"between": ["the products' complex", "an adduct"], "is_a_saddle": true, "energy_kJ_per_mol": -46.5, "changing_bonds_ang": ["Si–O 2.83"]}, {"between": ["an adduct", "an adduct"], "is_a_saddle": true, "energy_kJ_per_mol": -24.7, "changing_bonds_ang": ["O–H 1.27", "O–H 1.15", "O–H 1.62"]}, {"between": ["intermediate 3", "an adduct"], "is_a_saddle": true, "energy_kJ_per_mol": -19.2, "changing_bonds_ang": ["F–H 2.37"]}]}, "starts_in_the_search": 9478, "series": ["Si(OSiH₃)₂R–OSiH₃, in which what changes is the group R on the centre", "Si(OSiH₃)₂(NH₂)–OSiH₃ with each etchant"], "structures_ang": {"the separate cluster": ["N -1.859 1.990 -0.010", "Si -0.806 0.667 -0.055", "O -1.361 -0.461 0.980", "Si -1.011 -1.556 2.158", "O -0.791 0.082 -1.576", "Si 0.101 -0.575 -2.793", "O 0.738 1.011 0.362", "Si 2.289 0.527 0.618", "H -1.778 2.722 -0.713", "H -2.137 2.381 0.888", "H 0.381 -1.358 2.633", "H -1.159 -2.925 1.611", "H -1.956 -1.360 3.281", "H -0.279 0.084 -4.063", "H 1.546 -0.365 -2.529", "H -0.181 -2.028 -2.878", "H 2.664 0.830 2.019", "H 2.416 -0.931 0.375", "H 3.183 1.264 -0.306"], "saddle 1": ["N 1.115 1.049 1.090", "Si 0.811 0.353 -0.548", "O 2.363 -0.001 -0.926", "Si 3.400 -1.101 -1.565", "O 0.081 -1.096 -0.590", "Si -1.475 -1.658 -0.774", "O 0.374 1.476 -1.624", "Si -0.863 2.541 -1.916", "F -1.328 0.882 0.274", "F 0.988 -0.754 2.921", "O -3.909 1.366 0.242", "O 1.569 -2.811 1.405", "O -1.594 -0.026 2.836", "H 2.029 1.513 1.136", "H 0.393 1.730 1.349", "H 2.695 -2.371 -1.860", "H 4.491 -1.351 -0.594", "H 3.974 -0.553 -2.818", "H -1.305 -3.029 -1.318", "H -2.186 -1.760 0.514", "H -2.228 -0.854 -1.757", "H -1.059 3.468 -0.781", "H -0.412 3.328 -3.091", "H -2.117 1.848 -2.273", "H 1.104 0.290 1.869", "H -2.935 1.180 0.250", "H -4.236 0.989 1.072", "H 1.358 -2.065 2.028", "H 1.157 -2.526 0.573", "H -0.676 -0.361 2.968", "H -1.579 0.304 1.910"], "intermediate 1": ["N -1.062 1.309 0.427", "Si -0.290 0.153 -0.899", "O -1.070 1.027 -2.072", "Si -1.147 0.944 -3.717", "O 1.202 0.630 -0.362", "Si 2.759 0.249 -0.747", "O -1.078 -1.141 -0.199", "Si -1.158 -2.730 -0.669", "F -0.083 0.636 2.950", "F 0.423 -0.895 -2.087", "O -2.090 -1.059 2.588", "O 1.542 2.669 2.669", "O 1.655 -1.279 2.475", "H -0.816 2.286 0.248", "H -2.084 1.261 0.442", "H 0.190 1.138 -4.328", "H -2.043 2.039 -4.159", "H -1.711 -0.352 -4.164", "H 3.631 0.997 0.190", "H 3.018 -1.202 -0.598", "H 3.076 0.664 -2.135", "H -2.078 -3.389 0.288", "H 0.168 -3.385 -0.589", "H -1.709 -2.862 -2.037", "H 1.343 -1.726 1.676", "H 0.994 -0.554 2.632", "H 0.922 1.907 2.821", "H -0.721 1.081 1.383", "H -1.370 -0.436 2.852", "H -1.934 -1.156 1.631", "H 1.522 3.175 3.493"], "saddle 2": ["N 0.374 1.348 -1.426", "Si -0.769 0.368 -0.179", "O -2.100 0.646 -1.147", "Si -3.634 0.072 -1.162", "O -0.067 -1.036 -0.810", "Si 0.915 -2.230 -0.251", "O -0.635 1.695 0.834", "Si -0.003 2.052 2.299", "F -1.586 -0.530 1.009", "F 1.306 -0.093 1.246", "O 3.073 1.164 -0.117", "O -0.945 -1.432 -3.438", "O 2.153 -1.259 3.398", "H 1.354 1.376 -1.101", "H 0.378 0.924 -2.357", "H -4.291 0.577 -2.392", "H -4.403 0.549 0.016", "H -3.663 -1.412 -1.178", "H 2.358 -1.924 -0.383", "H 0.591 -2.705 1.113", "H 0.651 -3.373 -1.173", "H 1.422 2.458 2.237", "H -0.193 0.995 3.319", "H -0.759 3.247 2.772", "H 1.811 -0.825 2.568", "H 1.896 -2.188 3.308", "H -0.373 -2.127 -3.795", "H 0.068 2.318 -1.530", "H 2.444 0.670 0.484", "H 3.265 1.992 0.347", "H -0.640 -1.314 -2.512"], "intermediate 2": ["N -1.433 -1.495 -0.726", "Si -0.113 -0.040 -0.874", "O -0.974 0.851 0.345", "Si -2.328 1.746 0.338", "O 1.087 1.217 -1.101", "Si 1.532 2.402 -0.072", "O 0.822 -0.872 0.371", "Si 2.174 -1.774 0.209", "F -1.123 0.615 -2.112", "F 0.657 -1.000 -2.086", "O 2.499 0.947 -3.400", "O -2.491 -1.666 2.090", "O -0.052 -0.688 2.905", "H -1.024 -2.395 -0.986", "H -2.232 -1.346 -1.346", "H -2.233 2.958 -0.520", "H -2.589 2.203 1.730", "H -3.516 0.969 -0.113", "H 2.769 3.020 -0.620", "H 1.839 1.903 1.294", "H 0.515 3.480 0.051", "H 3.247 -1.082 -0.550", "H 1.914 -3.087 -0.442", "H 2.688 -2.049 1.577", "H -0.142 0.245 3.149", "H 0.280 -0.676 1.967", "H -1.645 -1.328 2.476", "H -1.804 -1.594 0.231", "H 1.983 1.047 -2.560", "H 2.284 0.046 -3.682", "H -2.592 -2.558 2.454"], "saddle 3": ["N 0.688 1.105 -1.637", "Si -0.974 0.227 -1.251", "O -1.416 1.640 -0.473", "Si -2.694 2.138 0.425", "O -0.144 -1.217 -1.260", "Si -0.443 -2.770 -0.835", "O 0.294 0.017 1.319", "Si -0.484 -0.514 2.617", "F -2.383 -0.548 -0.687", "F -1.514 0.405 -2.795", "O 2.450 -1.215 0.575", "O 1.478 2.287 1.044", "O 3.026 -0.749 -2.041", "H 0.559 1.868 -2.308", "H 1.072 1.539 -0.782", "H -2.452 3.561 0.771", "H -3.966 2.049 -0.336", "H -2.834 1.366 1.682", "H -1.591 -3.330 -1.594", "H 0.767 -3.559 -1.176", "H -0.716 -2.922 0.613", "H 0.262 -1.603 3.331", "H -1.838 -1.081 2.335", "H -0.705 0.559 3.642", "H 2.838 -0.948 -1.086", "H 2.783 -1.560 -2.512", "H 0.971 1.426 1.232", "H 1.415 0.473 -2.004", "H 3.133 -0.893 1.180", "H 1.593 -0.747 0.865", "H 0.824 2.993 1.147"], "the products' complex": ["N -1.019 -2.418 0.168", "Si -0.002 -1.048 -0.805", "O -1.462 -0.353 -1.187", "Si -1.943 0.870 -2.178", "O 0.550 -2.272 -1.783", "Si 1.519 -2.347 -3.112", "O 0.698 2.996 0.472", "Si -0.738 2.965 1.270", "F 2.390 1.205 1.000", "F 0.878 0.143 -1.673", "O 1.924 1.054 3.612", "O -0.340 -0.636 3.125", "O 0.751 -0.719 0.627", "H -1.591 -2.020 0.919", "H -0.407 -3.116 0.601", "H -1.376 2.175 -1.764", "H -3.421 0.942 -2.091", "H -1.553 0.596 -3.584", "H 1.578 -3.770 -3.525", "H 0.964 -1.545 -4.229", "H 2.893 -1.878 -2.808", "H -1.594 4.018 0.670", "H -1.426 1.654 1.150", "H -0.571 3.256 2.720", "H 2.158 1.137 2.654", "H 1.420 0.029 0.672", "H 0.002 -0.692 2.199", "H -1.655 -2.925 -0.453", "H 1.117 0.498 3.595", "H 1.393 2.288 0.680", "H -1.137 -0.090 3.059"], "saddle 4": ["N -0.796 -1.936 -0.358", "Si 0.426 -0.551 0.108", "O -0.082 -0.448 1.706", "Si 0.483 0.483 2.946", "O 1.667 0.618 0.116", "Si 3.300 0.666 0.057", "O -0.605 0.521 -0.735", "Si -0.223 2.038 -1.274", "F -0.809 -2.355 -2.985", "F 1.565 -1.784 0.179", "O -3.383 0.350 -0.404", "O -2.922 -0.808 2.121", "O 1.252 -0.974 -2.488", "H -1.754 -1.708 -0.081", "H -0.559 -2.812 0.115", "H 1.917 0.216 3.210", "H 0.300 1.927 2.662", "H -0.309 0.121 4.145", "H 3.920 -0.097 1.171", "H 3.706 2.089 0.180", "H 3.825 0.134 -1.225", "H -1.450 2.526 -1.955", "H 0.094 2.980 -0.176", "H 0.878 2.030 -2.266", "H -3.719 1.258 -0.364", "H 1.225 -0.137 -2.972", "H -3.207 -0.390 1.278", "H -0.825 -2.137 -1.397", "H -2.418 0.443 -0.574", "H 0.450 -1.494 -2.804", "H -1.948 -0.768 2.066"], "intermediate 3": ["N -0.882 -2.059 -0.151", "Si 0.477 -0.644 0.048", "O -0.185 -0.339 1.653", "Si 0.565 0.452 2.872", "O 1.676 0.598 0.257", "Si 3.225 0.830 -0.167", "O -0.651 0.453 -0.731", "Si -0.378 2.029 -1.088", "F -0.116 -1.023 -3.645", "F 1.509 -1.875 0.681", "O -3.298 -0.148 -0.951", "O -2.943 -0.129 1.871", "O 1.082 -1.110 -1.588", "H -1.662 -1.964 0.504", "H -0.465 -2.977 0.019", "H 1.935 -0.050 3.153", "H 0.635 1.922 2.673", "H -0.252 0.218 4.095", "H 4.074 -0.366 0.084", "H 3.768 1.955 0.639", "H 3.375 1.190 -1.603", "H -1.602 2.512 -1.784", "H -0.187 2.882 0.112", "H 0.767 2.237 -2.009", "H -3.742 0.618 -1.343", "H 0.394 -1.055 -2.734", "H -3.226 -0.110 0.933", "H -1.282 -2.083 -1.092", "H -2.335 0.083 -0.952", "H 1.683 -1.868 -1.569", "H -1.961 -0.179 1.811"], "saddle 5": ["N 0.406 -0.269 -1.211", "Si 0.132 -0.159 0.687", "O 0.724 -1.704 1.012", "Si 0.026 -3.169 1.204", "O 1.588 0.714 0.776", "Si 2.931 0.624 1.696", "O -0.610 2.094 0.136", "Si 0.335 3.359 0.630", "F -1.093 1.905 -2.279", "F -0.287 0.295 2.262", "O -1.349 -2.270 -2.790", "O -2.834 -0.057 -2.011", "O -1.519 -0.497 0.350", "H 1.404 -0.323 -1.425", "H -0.046 -1.094 -1.629", "H -0.996 -3.157 2.283", "H 1.091 -4.136 1.570", "H -0.624 -3.637 -0.049", "H 3.840 -0.449 1.214", "H 3.647 1.920 1.599", "H 2.626 0.359 3.127", "H 1.582 3.489 -0.163", "H -0.432 4.624 0.462", "H 0.655 3.196 2.064", "H -1.953 -1.513 -2.592", "H -2.088 -0.328 1.114", "H -2.497 -0.247 -1.103", "H 0.020 0.544 -1.723", "H -1.536 -2.919 -2.094", "H -0.873 2.085 -0.858", "H -2.270 0.721 -2.260"]}, "run_times": ["search by a learned potential (OrbMol-v2) plus a model of solvation (31 atoms): 1,041 s on 32 vCPUs (AMD EPYC).", "convergence of saddles, with the descents to their ends, by B3LYP-D4 in C-PCM water, in PySCF, 10 runs (31 atoms): 549 to 2,264 s each on 16 vCPUs (AMD EPYC).", "relaxation of the lowest candidates by B3LYP-D4 in C-PCM water, in PySCF, 6 runs (31 atoms): 63 to 761 s each on 16 vCPUs (AMD EPYC, Intel Xeon).", "vibrations by B3LYP-D4 in C-PCM water, in PySCF, 10 runs (31 atoms): 791 to 1,116 s each on 32 vCPUs (AMD EPYC, Intel Xeon).", "def2-TZVPD single points in PySCF, in four functionals in SMD water, and in ωB97M-V also in C-PCM and a vacuum, 12 runs (31 atoms): 617 to 1,023 s each on 8 vCPUs (AMD EPYC, Intel Xeon).", "search by a learned potential (OrbMol-v2) plus a model of solvation, 3 runs (12 to 19 atoms): 150 to 333 s each on 16 vCPUs (AMD EPYC).", "relaxation of the lowest candidates by B3LYP-D4 in C-PCM water, in PySCF (19 atoms): 210 s on 8 vCPUs (AMD EPYC).", "vibrations by B3LYP-D4 in C-PCM water, in PySCF, 2 runs (15 to 19 atoms): 123 to 356 s each on 16 vCPUs (AMD EPYC).", "relaxation of the lowest candidates by B3LYP-D4 in C-PCM water, in PySCF, 4 runs (2 to 15 atoms): 12 to 225 s each on 4 vCPUs (AMD EPYC).", "vibrations by B3LYP-D4 in C-PCM water, in PySCF, 3 runs (2 to 12 atoms): 7 to 189 s each on 4 vCPUs (AMD EPYC).", "search by a learned potential (OrbMol-v2) plus a model of solvation, 2 runs (2 to 6 atoms): 11 to 18 s each on 4 vCPUs (AMD EPYC).", "ωB97M-V/def2-QZVPPD single point in SMD water, in PySCF, 10 runs (31 atoms): 238 to 418 s each on 32 vCPUs (AMD EPYC, Intel Xeon).", "def2-TZVPD single points in PySCF, in four functionals in SMD water, and in ωB97M-V also in C-PCM and a vacuum, 5 runs (2 to 19 atoms): 11 to 318 s each on 4 vCPUs (AMD EPYC, Intel Xeon).", "ωB97M-V/def2-QZVPPD single point in SMD water, in PySCF (19 atoms): 203 s on 8 vCPUs (Intel Xeon).", "ωB97M-V/def2-QZVPPD single point in SMD water, in PySCF (12 atoms): 67 s on 4 vCPUs (AMD EPYC)."]}